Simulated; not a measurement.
{"formula": "Li3FeV(PO4)2(OH)2", "space_group": "P1", "property": "orbital make-up of the electronic states", "method": {"name": "r²SCAN+U (U = 2.5 eV on Fe and 1 eV on V), with Löwdin's projections of the states", "program": "our DFT code", "known_error": "In our tests on eleven compounds of Cr to Ni, VASP's U, which acts on other orbitals than our DFT code's, gave the d states 1 to 9 points more of the valence edge, in one made the lowest empty state another band's, and moved the d states' centre up by up to 0.4 eV and the anion's p down by up to 0.6 in the five where those were compared, while another choice of orbitals often changes a share by 10 to 60% of itself."}, "notes": ["Our DFT code projects the states on free atoms' orbitals, made orthogonal by Löwdin's method, and our own script averages over energy, so counts and shares are approximate.", "A shell's centre is the mean energy of the middle 80% of its filled states, over all its element's atoms, and its marks are the means around their 10% and 90% points. Its count includes its share of the bonds, so a formally empty shell has one too.", "What a shell has below the lowest energy that is counted, as in the 2s bands of N, O and F, is left out, so its count can be short.", "Energies are from the valence-band top, and states are counted down to −12 eV. A shell may have gaps between its marks, so its centre is a mean and needn't be a level. Weight in a distant band can pull a mark far out, and the centre too.", "The U lowers the filled states of the shell that it acts on and raises the empty ones, so these figures depend on its size.", "The shares of the highest filled and the lowest empty state are means over any states that are degenerate with them. Those within 0.3 eV can differ, since a flatter band nearby can outweigh that state.", "The rest of the states lies in shells that aren't named, such as most elements' outer s, or in no orbital, as between the atoms. Most metals' empty p shells aren't projected on, so their neighbours' counts and shares take in part of that weight.", "The remaining notes are on the crystal's structure and ground state.", "In our tests on oxides, the gap in r²SCAN with a U missed measured ones by 0.5 eV on average, and was about as often too wide as too narrow.", "r²SCAN+U can choose the wrong magnetic order, or give one to a crystal that really has none."], "caution": "The crystal's structure or ground state is in some doubt; see the notes after the results.", "values": {"filled_shells": {"Fe 3d": {"electrons_per_atom": 6.2, "centre_eV": -3.24, "lower_mark_eV": -6.2, "upper_mark_eV": -0.3}, "V 3d": {"electrons_per_atom": 3.1, "centre_eV": -2.5, "lower_mark_eV": -6.9, "upper_mark_eV": -0.6}, "H 1s": {"electrons_per_atom": 0.3, "centre_eV": -7.43, "lower_mark_eV": -8.1, "upper_mark_eV": -5.6}, "P 3p": {"electrons_per_atom": 1.1, "centre_eV": -7.09, "lower_mark_eV": -8.0, "upper_mark_eV": -4.5}, "O 2p": {"electrons_per_atom": 5.1, "centre_eV": -4.82, "lower_mark_eV": -8.0, "upper_mark_eV": -2.6}}, "shares_within_0.3_eV_of_the_valence_band_top_percent": {"Fe 3d": 90, "O 2p": 7, "V 3d": 1, "the rest": 1}, "shares_within_0.3_eV_of_the_conduction_band_bottom_percent": {"V 3d": 85, "O 2p": 12, "Fe 3d": 1, "the rest": 2}, "shares_of_the_highest_filled_state_percent": {"Fe 3d": 89, "O 2p": 8, "V 3d": 1, "the rest": 1}, "shares_of_the_lowest_empty_state_percent": {"V 3d": 86, "O 2p": 11, "the rest": 2}}, "structure": {"cell": {"a": 5.183, "b": 5.38, "c": 7.464, "alpha": 106.89, "beta": 109.01, "gamma": 95.69}, "sites": [["Li", "1a", 0, 0, 0], ["Li", "1a", 0.2231, 0.2331, 0.8169], ["Li", "1a", 0.5335, 0.8109, 0.5297], ["Fe", "1a", 0.7374, 0.3953, 0.669], ["V", "1a", 0.7358, 0.3924, 0.1778], ["H", "1a", 0.0757, 0.4777, 0.0415], ["H", "1a", 0.3858, 0.3504, 0.3309], ["P", "1a", 0.059, 0.012, 0.431], ["P", "1a", 0.4143, 0.7538, 0.8963], ["O", "1a", -0.0029, 0.1571, 0.2746], ["O", "1a", 0.0519, 0.7204, 0.3248], ["O", "1a", 0.1283, 0.6225, 0.734], ["O", "1a", 0.3564, 0.1309, 0.5927], ["O", "1a", 0.4049, 0.0445, 0.0081], ["O", "1a", 0.4733, 0.5868, 0.0378], ["O", "1a", 0.5757, 0.4543, 0.3859], ["O", "1a", 0.6459, 0.7586, 0.8088], ["O", "1a", 0.8574, 0.0463, 0.544], ["O", "1a", 0.9115, 0.3343, 0.9642]], "relaxed_in": "r²SCAN+U (U = 2.5 eV on Fe and 1 eV on V)", "starting_structure": "a calculated one from the Alexandria database"}, "ground_state": {"method": "r²SCAN+U", "program": "our DFT code", "energy_above_hull_meV_per_atom": 38, "magnetic_order": "antiferromagnetic"}, "notes_on_the_results": {"notes": ["The remaining notes are on the crystal's structure and ground state.", "The electrons with a U may settle in several states, and this is the lowest that a search found in this cell."]}, "run_times": {"this_property": ["Our DFT code, r²SCAN+U single point with density of states (38 atoms, 4×4×4 k-mesh, 567-point k-mesh for the density of states, spin-polarised): 11 min on 16 vCPUs (Intel Xeon)."]}}